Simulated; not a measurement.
{"formula": "Sb2Se3", "space_group": "Pnma", "property": "the band gap in LAK, TASK, mTASK or HLE17, semilocal stand-ins for a hybrid", "method": {"name": "a meta-GGA made for gaps, starting from the crystal as relaxed in r²SCAN+rVV10", "program": "VASP 6.6.1", "settings": {"functional": "mTASK"}, "run_in": "mTASK", "in_general": "Each meta-GGA is self-consistent on the ground state's structure and magnetic order, without spin–orbit coupling. Against measured gaps, our mean signed errors for s–p semiconductors and for insulators over 4.5 eV were: TASK +0.1 and −0.5 eV, mTASK +0.4 and +0.5, LAK −0.2 and −2.4, HLE17 −0.3 and −1.7, and r²SCAN −0.6 and −2.5. All were low for oxides with empty d shells, and TASK averaged −0.7 in oxides and fluorides. VASP gives the levels, and our own scripts find the band edges. Any check in GPAW calls Libxc through a wrapper of our own for LAK and HLE17, and makes some of its PAW files afresh."}, "structure": {"cell": {"a": 12.01, "b": 3.989, "c": 11.599}, "sites": [["Sb", "4c", 0.0302, 0.25, 0.1708], ["Sb", "4c", 0.3551, 0.25, 0.9615], ["Se", "4c", 0.053, 0.25, 0.6287], ["Se", "4c", 0.2105, 0.25, 0.306], ["Se", "4c", 0.372, 0.25, 0.5541]], "relaxed_in": "r²SCAN+rVV10", "starting_structure": "a measured one from the Crystallography Open Database"}, "values": {"band_gap_in_mTASK_in_eV": 1.63, "excess_of_the_least_direct_gap_over_the_band_gap_in_mTASK_in_eV": 0.09}, "notes_on_the_results": {"notes": ["Band gap in mTASK, by VASP, on the structure that r²SCAN+rVV10 gave: 1.63 eV, indirect, from a point near k = (0, 0, 0.17) to a point near k = (0.34, 0, 0.39). At their nearest, the two edges' k-points lie 0.21 Å⁻¹ apart. The least direct gap is 1.72 eV, at a point near k = (0.11, 0, 0.22). Here k is in the reciprocal axes of the conventional cell.", "Band gap in r²SCAN+rVV10 itself, by our DFT code in the ground state: 1.11 eV, indirect, from a point near k = (0, 0, 0.18) to a point near k = (0, 0, 0.33)."]}, "run_times": {"this_calculation": ["VASP, mTASK ground state and band-edge search (20 atoms, 20 k-points): 18 min on 16 vCPUs (AMD EPYC)."]}}